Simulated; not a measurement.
{"formula": "La2PdGa3Ge4", "space_group": "P-4m2", "property": "Bader charges", "method": {"name": "r²SCAN, with Bader's analysis of the density", "program": "our DFT code", "known_error": "In our tests on over 100 crystals, our DFT code's and VASP's mean charges of an element differed by 0.01 e in the median, and by about 0.3 e at most, in perchlorates, where our DFT code's match a calculation with all the electrons."}, "notes": ["Sites are numbered by element in the order of the structure's list, and are given only where an element's atoms differ by 0.05 e or more.", "A Bader charge is not an oxidation state: in a salt it's usually smaller, and in an alloy it also counts how the atoms share the space.", "Our own script averages the atoms' charges, and gives any maximum of the density on a bond between two like atoms of a non-metal or metalloid to those atoms.", "Electrons between the atoms, as in an electride, count as an atom's unless the density has a maximum there."], "structure": {"cell": {"a": 4.62, "c": 9.65}, "sites": [["La", "2g", 0, 0.5, 0.2426], ["Pd", "1a", 0, 0, 0], ["Ga", "1b", 0.5, 0.5, 0], ["Ga", "2g", 0, 0.5, 0.6193], ["Ge", "1c", 0.5, 0.5, 0.5], ["Ge", "1d", 0, 0, 0.5], ["Ge", "2g", 0, 0.5, 0.8757]], "relaxed_in": "r²SCAN", "starting_structure": "a calculated one from the Alexandria database"}, "values": {"mean_charges_e": {"La": 1.56, "Pd": -0.74, "Ga": -0.03, "Ge": -0.57}, "charges_of_unlike_sites_e": {"Ga1": -0.09, "Ga2": 0.0, "Ge1": -0.62, "Ge2": -0.62, "Ge3": -0.52}, "mean_basin_volumes_Å3": {"La": 22.9, "Pd": 21.0, "Ga": 17.6, "Ge": 21.5}}, "ground_state": {"method": "r²SCAN", "program": "our DFT code", "energy_above_hull_meV_per_atom": 108, "magnetic_order": "none"}, "run_times": {"this_property": ["Our DFT code, r²SCAN single point with Bader charges (10 atoms, 432 k-points): 68 s on 4 vCPUs (Intel Xeon)."]}}